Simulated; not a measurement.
{"formula": "Mg3Rh5", "space_group": "Cmmm", "property": "altermagnetism and spin splitting", "method": {"name": "r²SCAN", "program": "dft", "known_error": "Its classing of a given order agreed with a second analysis for all 137 antiferromagnets in our tests, so it is as sure as the calculated order and structure."}, "caution": "The crystal's structure or ground state is in some doubt; see the notes after the results.", "values": {"is_altermagnet": false, "largest_spin_moment_within_a_sphere_μB": 0.57}, "structure": {"cell": {"a": 6.115, "b": 8.691, "c": 4.364}, "sites": [["Mg", "2a", 0, 0, 0], ["Mg", "4j", 0, 0.2511, 0.5], ["Rh", "2b", 0.5, 0, 0], ["Rh", "4e", 0.25, 0.25, 0], ["Rh", "4h", 0.254, 0, 0.5]], "relaxed_in": "r²SCAN", "starting_structure": "a calculated one from the Alexandria database"}, "ground_state": {"method": "r²SCAN", "program": "dft", "energy_above_hull_meV_per_atom": 75, "magnetic_order": "antiferromagnetic", "kind_of_order_is_decided_in_this_method": false}, "notes_on_the_results": {"notes": ["In the calculated order, spins are parallel out to 4.36 Å, and opposed in half of the Rh1–Rh1 pairs at 5.31 Å and in all at 6.11 Å. That leaves out the Rh atoms with smaller moments. An element's sites are numbered as they come in the structure. The real crystal's pattern can be another.", "It isn't an altermagnet, since a translation takes one spin's atoms to the other's, which makes the two spins' bands the same at every k-point. None of the orders that were searched is one.", "The remaining notes are on the crystal's structure and ground state.", "The magnetic order is undecided, since the lowest states are too close to rank with confidence. DFT often gives a metal weak moments that the real one lacks, so this one's may not be real.", "In its magnetic order, a distortion strains the crystal by up to 0.2%, which is averaged out in the structure that is given.", "The ground state leaves out spin–orbit coupling, which is strong on Rh, and can change or remove the moments, and with them the order and any gap."]}}